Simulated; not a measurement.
{"formula": "KSmS2", "space_group": "R-3m", "property": "band gap", "method": {"name": "HSE06, without phonons or spin–orbit coupling", "program": "our DFT code", "known_error": "In our tests on six semiconductors with 4f electrons in the core, HSE06's gap was narrower than the measured one, mostly an edge of absorption, by 0.35 eV on average and by up to 0.6."}, "notes": ["Real 4f levels can lie within the gap, and absorb light below it.", "Coordinates of k are in the reciprocal axes of the conventional cell.", "The remaining notes are on the crystal's structure and ground state.", "Sm is calculated as trivalent, with its 4f electrons held in the core, so their moment and levels are left out. Its PAW file is pslibrary's, regenerated with an added f projector that was set by agreement with VASP."], "structure": {"cell": {"a": 4.11, "c": 21.831}, "sites": [["K", "3a", 0, 0, 0], ["Sm", "3b", 0, 0, 0.5], ["S", "6c", 0, 0, 0.2362]], "relaxed_in": "r²SCAN+rVV10", "starting_structure": "a measured one from the Crystallography Open Database"}, "values": {"band_gap_eV": 3.14, "gap_type": "indirect", "valence_top_at": "Γ", "conduction_bottom_at": "zone-boundary point k = (0, 0.5, 1)", "least_direct_gap_eV": 3.75, "least_direct_gap_at": "zone-boundary point k = (0, 0.5, 1)"}, "ground_state": {"method": "r²SCAN+rVV10", "program": "our DFT code", "energy_above_hull_meV_per_atom": 0, "band_gap_eV": 2.55, "magnetic_order_without_4f_moments": "none"}, "run_times": {"this_property": ["Our DFT code, HSE06 single point with band energies (4 atoms, 108 k-points, bands at 2 k-points): 19 s on 16 vCPUs (AMD EPYC)."]}}